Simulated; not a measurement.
{"formula": "Ni14PtZn", "space_group": "Amm2", "property": "electric field gradients and quadrupole couplings", "method": {"name": "r²SCAN", "program": "our DFT code", "known_error": "These runs use our DFT code's usual PAW data, as the ground state did."}, "notes": ["The gradients are for atoms at rest. Vzz is the tensor's principal value of largest size. A coupling is the size of eQVzz/h, for the isotope's tabulated quadrupole moment Q (Stone, IAEA, INDC(NDS)-0833, 2021). A site's number counts its element's sites in the structure's order.", "Spin–orbit coupling is left out, which can move the gradients at and beside Pt. In our tests it moved some heavy elements' by next to nothing, and Bi's in Bi₂Se₃ by over half.", "We haven't compared a gradient at Pt with measurement, so the known error doesn't cover it.", "The gradients are those of the magnetic state, whose order, uneven filling of the orbitals or slight distortion can give a site a gradient or an asymmetry that the structure's symmetry forbids. Where it makes a site's atoms differ, the largest is given. An NQR line leaves out the hyperfine field of that order, which would split it.", "The remaining notes are on the crystal's structure and ground state.", "r²SCAN can give a metal moments that are too large, or that the real one lacks, and can choose the wrong order."], "caution": "Some of these results are doubtful; see the notes after them.", "values": {"sites": {"Ni1": {"Vzz_1e21_V_per_m2": -1.14, "asymmetry": 0.35, "isotope": "61Ni", "quadrupole_coupling_size_MHz": 4.45, "highest_NQR_line_MHz": 2.27}, "Ni2": {"Vzz_1e21_V_per_m2": 1.99, "asymmetry": 0.19, "isotope": "61Ni", "quadrupole_coupling_size_MHz": 7.81, "highest_NQR_line_MHz": 3.93}, "Ni3": {"Vzz_1e21_V_per_m2": -1.64, "asymmetry": 0.32, "isotope": "61Ni", "quadrupole_coupling_size_MHz": 6.44, "highest_NQR_line_MHz": 3.27}, "Ni4": {"Vzz_1e21_V_per_m2": -2.11, "asymmetry": 0.72, "isotope": "61Ni", "quadrupole_coupling_size_MHz": 8.26, "highest_NQR_line_MHz": 4.47}, "Ni5": {"Vzz_1e21_V_per_m2": 0.24, "asymmetry": 0.53, "isotope": "61Ni", "quadrupole_coupling_size_MHz": 0.934, "highest_NQR_line_MHz": 0.489}, "Ni6": {"Vzz_1e21_V_per_m2": -2.04, "asymmetry": 0.49, "isotope": "61Ni", "quadrupole_coupling_size_MHz": 8.01, "highest_NQR_line_MHz": 4.16}, "Ni7": {"Vzz_1e21_V_per_m2": -1.58, "asymmetry": 0.94, "isotope": "61Ni", "quadrupole_coupling_size_MHz": 6.19, "highest_NQR_line_MHz": 3.52}, "Pt": {"Vzz_1e21_V_per_m2": -2.51, "asymmetry": 0.19, "Vzz_axis": "along c"}, "Zn": {"Vzz_1e21_V_per_m2": -2.75, "asymmetry": 0.16, "isotope": "67Zn", "quadrupole_coupling_size_MHz": 8.13, "highest_NQR_line_MHz": 2.43}}}, "structure": {"cell": {"a": 8.169, "b": 4.993, "c": 8.668}, "sites": [["Ni", "2a", 0, 0, 0.0003], ["Ni", "2a", 0, 0, 0.5], ["Ni", "4c", 0.2447, 0, 0.1637], ["Ni", "4c", 0.2462, 0, 0.6655], ["Ni", "4d", 0, 0.2509, 0.749], ["Ni", "4e", 0.5, 0.2498, 0.0829], ["Ni", "8f", 0.2423, 0.2474, 0.9174], ["Pt", "2b", 0.5, 0, 0.3321], ["Zn", "2b", 0.5, 0, 0.8331]], "relaxed_in": "r²SCAN", "starting_structure": "a calculated one from the Alexandria database"}, "ground_state": {"method": "r²SCAN", "program": "our DFT code", "energy_above_hull_meV_per_atom": 52, "magnetic_order": "ferromagnetic"}, "notes_on_the_results": {"notes": ["At Pt, a coarser mesh of k-points changes the gradient by 7%.", "By Löwdin's projections in our DFT code, Pt's d orbitals hold 9.11 electrons, and dxy + dx²−y² − (dxz + dyz)/2 − dz² is +0.04, with z along the axis of Vzz. These counts move charge from anions to cations, so they compare only between sites with like neighbours, and to about 0.03 electron. A positive imbalance makes Vzz more positive, but uneven p orbitals, which aren't counted, often outweigh it.", "The gradient at Pt is what is left of large parts that cancel.", "The gradient at Ni1, Ni2, Ni3, Ni4, Ni5, Ni6 and Ni7 is less sure than the known error says. In our repeats of gradients over 0.3 × 10²¹ V/m² that passed our other checks, our DFT code's and VASP's sizes differed by over a quarter at 17 of 48 sites of Ni, against 4% of the sites of most other elements.", "At Ni1, Ni2, Ni3, Ni4, Ni5, Ni6, Ni7 and Zn, a coarser mesh of k-points may change the gradient by up to a quarter, or by 0.04 × 10²¹ V/m² where it is small.", "Where the asymmetry is near 1, Vzz's sign and axis say little."]}, "run_times": {"this_property": ["Our DFT code, r²SCAN single point with electric field gradients (16 atoms, 1,024 k-points, spin-polarised): 3.4 min on 16 vCPUs (Intel Xeon).", "Our DFT code, r²SCAN single point with electric field gradients on a coarser k-mesh as a check (16 atoms, 480 k-points, spin-polarised): 4.5 min on 16 vCPUs (Intel Xeon).", "Our DFT code, r²SCAN single point (16 atoms, 1,296 k-points, spin-polarised): 9.7 min on 16 vCPUs (Intel Xeon).", "Together these used 4.7 vCPU-hours."]}}